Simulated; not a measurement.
{"material": "a (001) superlattice of anatase TiO₂ and GeO₂, with 3 and 1 planes of cations in turn, stress-free", "wanted": "its energy against competing phases", "series": ["a (001) superlattice of anatase TiO₂ and another oxide, with 3 and 1 planes of cations in turn, stress-free: that oxide changes", "a (001) superlattice of anatase TiO₂ and GeO₂, stress-free: the number of planes of each changes", "a (hkl) superlattice of anatase TiO₂ and GeO₂, with 3 and 1 planes of cations in turn, stress-free: the layers' plane changes"], "method": "Plane-wave PAW DFT in VASP 6.6.1 (a patched build, r10), at 0 K and without spin, in a neutral periodic cell, Ti₆Ge₂O₁₆. It has a cutoff of 600 eV, mostly the GW potentials, a correction for Pulay stress, and 8 k-points, moved a quarter of a step off Γ. The learned potential PET-MAD searched for distortions from 34 shaken starts, and PBEsol relaxed its lowest minimum. Each functional relaxed the atoms and the lattice itself, and went on downhill wherever a vibration at Γ was unstable, alone or with a strain, whose stiffness was taken from the learned potential. So only distortions with this cell's period were tried. Each other phase has its own search and relaxations, in a cell and on a k-mesh of its own. HSE06's energies are for the r²SCAN+rVV10 structures, as PBEsol's on a fine k-mesh plus the hybrid's change from it on a coarse one.", "definitions": "A formula unit is that of the undoped host, TiO₂, with its share of any added or missing atoms. Energies have no zero-point or thermal part, and no surfaces. A cell's framework is the bonds of the cations on Ti's sites, up to 1.3 times each one's mean length. The cell counts as its phase while it keeps most of the ideal framework's bonds, gains few others, and keeps roughly its shape, so it may be tilted, distorted, or rebuilt around a dopant. Coordinations are Hoppe's effective ones. Other compounds of these elements, which weren't tried, may lie lower.", "known_errors": ["Against measurements, where the first method is judged by marks that were set beforehand.", "The enthalpy from undoped rutile to anatase, brookite and α-PbO₂-type TiO₂, in r²SCAN+rVV10, PBEsol, the LDA and HSE06: 3 changes are off by 169%, 287%, 240% and 305% of their mean size (mark 50%); the sign is right in 0, 0, 0 and 0 of 3 (mark 100%). That misses.", "No superlattice has a check against measurements.", "No energy of splitting has a check against measurements.", "In four cases, finer k-meshes moved these energies by up to 1.5 meV per formula unit (6% of that difference), and HSE06's by up to 4 meV (1% of that one).", "The learned potential slightly favours polar forms. Of the first 135 cells that were searched again from another seed, two ended lower, by 1 and 4 meV per formula unit. "], "a_formula_unit_could_split_into": {"anatase TiO₂": 0.75, "rutile GeO₂": 0.25}, "its energy over the compounds into which it could split, in meV per formula unit": {"r²SCAN+rVV10": 109.9, "PBEsol": 81.9, "LDA": 97.5, "HSE06": 87.4, "methods_agree_on_the_sign": "yes"}, "each_phase_in_r²SCAN+rVV10": {"anatase": {"space_group": "P-4m2", "a_b_c_A": [3.734, 3.734, 9.594], "volume_per_formula_unit_A3": 33.43, "mean_bond_A_and_coordination": {"Ti": [1.941, 5.9], "Ge": [1.896, 6.0]}, "framework's_bonds": {"ideal": 48, "lost": 0, "new": 0}, "largest_shift_from_an_ideal_site_A": 0.11, "HSE06_gap_eV": 3.61}, "anatase TiO₂": {"space_group": "I4_1/amd", "a_b_c_A": [3.775, 3.775, 9.528], "volume_per_formula_unit_A3": 33.94, "mean_bond_A_and_coordination": {"Ti": [1.945, 6.0]}, "framework's_bonds": {"ideal": 48, "lost": 0, "new": 0}, "largest_shift_from_an_ideal_site_A": 0.0, "HSE06_gap_eV": 3.69}, "rutile GeO₂": {"space_group": "P4_2/mnm", "a_b_c_A": [4.404, 4.404, 2.875], "volume_per_formula_unit_A3": 27.87, "mean_bond_A_and_coordination": {"Ge": [1.887, 6.0]}, "framework's_bonds": {"ideal": 48, "lost": 0, "new": 0}, "largest_shift_from_an_ideal_site_A": 0.0, "HSE06_gap_eV": 3.77}}, "run_times": ["a search with the learned potential PET-MAD, 3 runs (24 atoms): 45 to 60 s each on 16 vCPUs (AMD EPYC).", "PBEsol relaxation in VASP, 6 runs (24 atoms): 82 to 215 s each on 16 vCPUs (AMD EPYC, Intel Xeon).", "PBEsol forces on displaced atoms in VASP, 3 runs (24 atoms): 558 to 722 s each on 16 vCPUs (AMD EPYC).", "r²SCAN+rVV10 relaxation in VASP, 5 runs (24 atoms): 640 to 1,412 s each on 16 vCPUs (AMD EPYC, Intel Xeon).", "PBEsol permittivity and Born charges by perturbation theory in VASP, 4 runs (24 atoms): 645 to 937 s each on 16 vCPUs (AMD EPYC).", "r²SCAN+rVV10 forces on displaced atoms in VASP, 4 runs (24 atoms): 676 to 994 s each on 16 vCPUs (AMD EPYC, Intel Xeon).", "r²SCAN+rVV10 forces on a crystal that slides across the grid in VASP, 3 runs (24 atoms): 154 to 454 s each on 16 vCPUs (AMD EPYC, Intel Xeon).", "r²SCAN+rVV10 relaxation under constant forces in VASP (24 atoms): 643 s on 16 vCPUs (AMD EPYC).", "r²SCAN+rVV10 levels on a fine mesh in VASP (24 atoms): 419 s on 16 vCPUs (AMD EPYC).", "PBEsol relaxation under constant forces in VASP (24 atoms): 108 s on 16 vCPUs (AMD EPYC).", "PBEsol levels on a fine mesh in VASP, 4 runs (24 atoms): 126 to 321 s each on 16 vCPUs (AMD EPYC, Intel Xeon).", "LDA relaxation in VASP, 3 runs (24 atoms): 190 to 311 s each on 16 vCPUs (AMD EPYC, Intel Xeon).", "LDA forces on displaced atoms in VASP, 3 runs (24 atoms): 302 to 407 s each on 16 vCPUs (AMD EPYC).", "LDA permittivity and Born charges by perturbation theory in VASP (24 atoms): 544 s on 16 vCPUs (Intel Xeon).", "LDA relaxation under constant forces in VASP (24 atoms): 98 s on 16 vCPUs (AMD EPYC).", "LDA levels on a fine mesh in VASP (24 atoms): 395 s on 16 vCPUs (AMD EPYC).", "HSE06 single point in VASP, 3 runs (24 atoms): 485 to 680 s each on 32 vCPUs (AMD EPYC, Intel Xeon).", "dielectric-dependent hybrid single point in VASP (24 atoms): 519 s on 32 vCPUs (AMD EPYC)."]}